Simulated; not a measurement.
{"formula": "La4Bi2SbAs", "space_group": "P2/m", "property": "relaxed structure and formation energy", "method": {"name": "r²SCAN+rVV10", "program": "dft"}, "notes": ["A learned potential took the relaxation's first steps, and DFT finished it. No distortion of lower symmetry was looked for, except any that an order of spins or orbitals brings, so the crystal may be unstable against one.", "The hull is built from a list of measured and predicted phases of these elements, in the same method. Most of those were relaxed by a learned potential and then loosely by DFT, which in a few left the potential's cell as it was.", "Without spin–orbit coupling, which lowers free atoms of Tl, Pb, Bi and Po, the cohesive energy is too high.", "A label such as La1 counts that element's sites, in the structure's order.", "Our list of phases has no other structure of this formula, so none was compared."], "values": {"formation_energy_eV_per_atom": -1.468, "energy_above_hull_meV_per_atom": 23, "cohesive_energy_eV_per_atom": 4.95, "band_gap_eV": 0.0, "states_at_fermi_level_per_eV_per_atom": null, "unenhanced_sommerfeld_coefficient_mJ_per_K2_per_mol_of_atoms": null, "density_g_per_cm3": 7.11, "volume_Å3_per_atom": 34.17, "magnetic_order": "none", "formation_energy_with_spin_orbit_eV_per_atom": -1.469, "band_gap_with_spin_orbit_eV": 0.0, "states_at_fermi_level_with_spin_orbit_per_eV_per_atom": 0.12, "dimensions_of_bonding": 3, "is_polar": false, "nearest_neighbours_Å": {"La–As": 3.16, "La–Sb": 3.23, "La–Bi": 3.26}, "neighbours": {"La1": "1 As at 3.16 Å, 2 Sb at 3.23 Å and 3 Bi (2 at 3.26 and 1 at 3.33 Å)", "La2": "2 As at 3.16 Å, 1 Sb at 3.23 Å and 3 Bi (1 at 3.26 and 2 at 3.33 Å)", "Bi1": "6 La at 3.33 Å [octahedron, angles 87 to 93°]", "Bi2": "6 La at 3.26 Å [octahedron, angles 87 to 93°]", "Sb": "6 La at 3.23 Å [octahedron]", "As": "6 La at 3.16 Å [AsLa₆ octahedron]"}, "lowest_mixture_of_other_formulas": [{"formula": "LaBi", "space_group": "Fm-3m", "share_of_atoms": 0.5, "formation_energy_eV_per_atom": -1.305, "structure_is_from": "the Materials Project"}, {"formula": "LaAs", "space_group": "Fm-3m", "share_of_atoms": 0.25, "formation_energy_eV_per_atom": -1.834, "structure_is_from": "the Materials Project"}, {"formula": "LaSb", "space_group": "Fm-3m", "share_of_atoms": 0.25, "formation_energy_eV_per_atom": -1.52, "structure_is_from": "the Materials Project"}], "energy_above_that_mixture_meV_per_atom": 23}, "structure": {"cell": {"a": 7.947, "b": 4.581, "c": 7.96, "beta": 109.38}, "sites": [["La", "2m", 0.2539, 0, 0.7407], ["La", "2n", 0.2614, 0.5, 0.264], ["Bi", "1a", 0, 0, 0], ["Bi", "1e", 0.5, 0.5, 0], ["Sb", "1f", 0, 0.5, 0.5], ["As", "1g", 0.5, 0, 0.5]], "relaxed_in": "r²SCAN+rVV10", "before_relaxation": {"source": "a calculated one from the Alexandria database", "space_group": "P2/m", "cell": {"a": 7.967, "b": 4.594, "c": 7.987, "beta": 109.34}, "sites": [["La", "2m", 0.2541, 0, 0.7396], ["La", "2n", 0.2619, 0.5, 0.2652], ["Bi", "1a", 0, 0, 0], ["Bi", "1e", 0.5, 0.5, 0], ["Sb", "1f", 0, 0.5, 0.5], ["As", "1g", 0.5, 0, 0.5]]}}, "notes_on_the_results": {"notes": ["The values with spin–orbit coupling rest on a further run, with no atom moved. All the others leave it out. The coupling's change in the states at the Fermi level is only rough, above all near a band's edge, since its tetrahedra aren't corrected for the bands' curvature.", "The formation energy is relative to double hcp La, rhombohedral Bi, rhombohedral Sb and grey As.", "No lower state came from starting with parallel spins.", "It has no gap, as the valence and conduction bands overlap, by at least 0.26 eV.", "With spin–orbit coupling it has no gap, as the valence and conduction bands overlap by at least 0.48 eV. Without it there is none, as they overlap by at least 0.26 eV. The two overlaps come from different k-points, so a change in them needn't all be the coupling's.", "No value is given for the states at the Fermi level or the Sommerfeld coefficient, since the k-mesh may be too coarse for them."], "on_the_method": {"known_error": "On compounds with a large volume per atom in our tests, it missed measured formation enthalpies by 0.06 eV per atom and volumes by 1.7% on average. Its competing phases and elements may have used any of our builds. Put on one zero, their energies agreed within 0.13 meV per atom in nine of ten, but about one magnetic run in fifty ended in another state."}}, "run_times": {"relaxation_and_ground_state": ["The learned potential PET-MAD, first guess at the structure, which DFT may not use (8 atoms): 13 s on 4 vCPUs (Intel Xeon).", "r²SCAN+rVV10 single point, 2 runs (8 atoms): 14 s (120 k-points, light settings) and 16 s (32 k-points, spin-polarised) on 4 vCPUs (AMD EPYC).", "r²SCAN+rVV10 single point, 3 runs (8 atoms): from 8 s (120 k-points, spin-polarised, light settings) to 15 s (336 k-points) on 16 vCPUs (AMD EPYC), summing to 33 s.", "r²SCAN+rVV10 relaxation (8 atoms, 128 k-points, 5 steps): 14 s on 16 vCPUs (AMD EPYC).", "r²SCAN+rVV10 single point with band energies, 2 runs (8 atoms, 168 k-points): 9 s (bands at 10 k-points) and 15 s (bands at 236 k-points) on 16 vCPUs (AMD EPYC).", "r²SCAN+rVV10 single point with density of states (8 atoms, 80 k-points, 640-point k-mesh for the density of states): 22 s on 16 vCPUs (AMD EPYC).", "r²SCAN+rVV10+SOC single point with density of states (8 atoms, 80 k-points, 640-point k-mesh for the density of states): 58 s on 16 vCPUs (AMD EPYC).", "r²SCAN+rVV10+SOC single point with band energies (8 atoms, 80 k-points, bands at 13 k-points): 18 s on 16 vCPUs (AMD EPYC).", "Together these used 48 vCPU-minutes."]}}